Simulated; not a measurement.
{"formula": "LaCoTeO6", "space_group": "P312", "property": "a calculation that gave no result", "of": {"calculation": "a search for hops corrected by DFT", "settings": {"ion": "La", "by": "interstitial", "directions": 1}}, "method": {"name": "a search for hops corrected by DFT, for the crystal as relaxed in r²SCAN+U (U = 2.3 eV on Co)", "program": "UPET 0.3.1, and the DFT code"}, "notes": ["The remaining notes are on the crystal's structure and ground state.", "In a compound of low-spin Fe, Co or Ni without moments, the gap in r²SCAN+U can be too wide as well as too narrow."], "structure": {"cell": {"a": 5.055, "c": 5.265}, "sites": [["La", "1a", 0, 0, 0], ["Co", "1d", "1/3", "2/3", 0.5], ["Te", "1f", "2/3", "1/3", 0.5], ["O", "6l", 0.0017, 0.3734, 0.7042]], "relaxed_in": "r²SCAN+U (U = 2.3 eV on Co)", "starting_structure": "a calculated one from the Alexandria database"}, "ground_state": {"method": "r²SCAN+U", "program": "dft", "energy_above_hull_meV_per_atom": 0, "magnetic_order": "none"}, "notes_on_the_results": {"notes": ["No barrier is given for interstitial La, since DFT didn't settle the saddle in 10 steps from the learned potential's structure. The search ran in the learned potential PET-MAD, in a supercell of 54 atoms that repeats every 8.8 Å, with the crystal's lattice held. The interstitial is made by adding La³⁺, against a uniform background charge. A real interstitial may take a lower charge than that. As the potential relaxes it in this supercell, without DFT, the interstitial can rest in several forms. The lowest turned up only along one of the paths, and is at (0.33, 0.66, 0.00), with 6 O at 2.32 to 2.43 Å and 2 Co at 2.82 Å. Form A, which is 0.09 eV higher, is at (0.33, 0.67, 0.00), with 6 O at 2.36 Å and 2 Co at 2.76 Å. Form B, which is 1.11 eV higher, is at (0.67, 0.33, 0.06), with 6 O at 2.28 to 2.55 Å and 2 Te at 2.85 to 3.14 Å. In r²SCAN+U, form A is the lowest, and the form that turned up along a path is as low. Energies are counted from the interstitial's lowest form, and the potential's values, in the same supercell, are in brackets. Those values, all of the potential's other figures below and the lengths of the hops come from structures that the potential relaxed and DFT didn't. The potential's figures are counted from its own lowest form, which it puts 0.09 eV below the one that is lowest in r²SCAN+U. The interstitial's hop calculated in r²SCAN+U is one from form A to form B, in which 2 atoms move together, by 2.92 and 2.92 Å, with its saddle at 2.20 eV (1.69). DFT's steps broke off before they had settled the saddle at 2.20 eV, so that energy is only the last step's, and is no result. The potential's own energies, on structures that it relaxed and DFT didn't, give 1.69 eV in this supercell. Taken as they stand, DFT's give a path in the ab plane at 2.20 eV. That figure comes from a run that broke down, so it is no result. As the potential relaxes it, form B has equivalent places 0.6 Å apart, which the search counts as one. No saddle was sought for the step between them, so if the path needs that step, the barrier may be higher. DFT starts each form from the potential's structure, and can relax it into another, so two forms with one energy in DFT may have become the same. In the supercell the potential has 2.09 eV for the saddle that limits its own easiest path, and on the same structures, with no atom moved, a second potential, PET-OMat, has 0.91 eV."]}, "run_times": {"this_calculation": ["The learned potential PET-MAD, relaxations and nudged elastic bands for an interstitial's hops, then single points of the smaller cell in PET-OMat (55 atoms, at least 7 paths, minima and saddles relaxed again with 325 atoms): 1.9 h on 16 vCPUs (AMD EPYC).", "The learned potential PET-MAD, finite-difference Hessian to precondition DFT's steps, 3 runs (55 atoms): 43 to 45 s each on 4 vCPUs (AMD EPYC), summing to 2.2 min.", "r²SCAN+U single point, 25 runs (55 atoms, 1 k-point, charged cell): 12 to 16 s each on 4 vCPUs, summing to 5.7 min.", "Together these used 30 vCPU-hours."]}}